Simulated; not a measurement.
{"title": "The binding of Cl–O pairs in Cu", "host": {"structure": "face-centred cubic", "space_group": "Fm-3m (225)", "sites_in_the_supercell": 108, "its_shortest_side_Å": 10.7}, "method": "Plane-wave PAW DFT in VASP 6.6.1, at 0 K and with no zero-point energy, in one periodic supercell of the ideal crystal. The learned potential PET-MAD proposed starts, and r²SCAN relaxed them. PBEsol and RPBE are single points on those structures, scaled to each one's own volume, and might themselves prefer others. All three share r²SCAN's corrections for a denser k-mesh and for elastic images. Relaxations were at a fixed lattice, at 420 eV on a 2×2×2 shifted mesh. The pairs' began shaken, and any symmetry that they nearly ended with was then made exact. The guests' values are from final single points at 500 eV, on a 4×4×4 shifted mesh, with Gaussian smearing of 0.2 eV extrapolated to none. The denser mesh is 6×6×6 shifted, with r²SCAN's density held, so VASP warns of its stress and forces, which aren't used. The potential relaxed 33 placings of the pair, and r²SCAN 4 of those: the nearest few, and the potential's lowest. So a lower form, or a bound one further apart, can have been missed. Of the forms that the potential's lowest led to, 1 lay over 0.12 eV above r²SCAN's lowest at the relaxations' settings, and went no further. Sites are compared without the correction for images, with a replaced atom going to the bulk. No run with a guest had spin.", "definitions": "A binding energy is the total energy of the two lone guests' cells, less that of the pair's cell and the perfect one, so it's positive where they attract. It's corrected for each cell's elastic energy with its periodic images, by point dipoles in an anisotropic continuum, from r²SCAN's stresses and stiffness in all three methods. Each guest is on the site that r²SCAN found lowest for it alone, of those listed as tried, and may shift in a pair. Only the lowest place of each sort is given, and another, such as a second kind of void, can lie within 0.03 eV. The host lacks only the atoms that the guests replace. No further vacancy, antisite or third guest takes part, and nothing precipitates, though any of those may lie far lower. Spins are collinear, with no spin–orbit coupling. A relaxation volume is that by which the free crystal would swell, and a moment is that in the atom's own sphere. A guest's neighbours are the host's atoms up to 0.35 Å beyond its nearest. A lone guest's offset of under 0.1 Å from its site may only be left from a shaken start.", "lab_check": "Pairs of a substitutional and an interstitial guest missed our mark against measurements. For O with Ti, V and Ta in Nb, r²SCAN binds too weakly by 0.19, 0.14 and 0.24 eV (27, 25 and 80%), so its mean error is 37% of their mean binding, where the mark was 30%. The signs and the order are right. Those measurements (Lauf and Altstetter, Acta Metall. 27, 1979) rest on a model of trapping in alloys of a few per cent. No other host, and no interstitial but O, was checked.", "known_errors": "The cell's size is probably the largest error. Going from 108 to 256 atoms moved r²SCAN's binding energy of the closest pair by 0.004 eV (2%) for Al–Al in Cu and 0.005 (10%) for Cu–Cu in Al, but by 0.08 (48%) for Ti–O in Al, whose greatest fell by 0.06 (60%). So one of under about 0.1 eV may be the cell's, even where the methods agree. Relaxing at the coarser settings can leave 0.02 eV, which is 20% of a weak binding of 0.1 eV. In five cases, denser meshes moved r²SCAN's by up to 0.024 eV (at most 14% of a case's largest), and the other two methods', with the shared correction, by up to 0.04 (at most 42%). In two, a higher cutoff with harder datasets moved them by up to 0.008 eV (5%). Those tests moved a lone guest's relaxation volume by up to 1.3 Å³ (20%). A harder search with the same potential, from another seed, found no lower pair in 6 of 6 cases. All these tests were in Al or Cu, but for one of the self-consistent mesh in Mo. Halving the smearing moves a binding energy by 0.005 eV on average (5% of a weak one), and by up to 0.025. No second code has repeated these values.", "host's_volume_per_atom_Å³": {"r²SCAN": 11.39, "PBEsol": 11.31, "RPBE": 12.41}, "lone_guests_in_r²SCAN": {"Cl": {"site": "in place of Cu", "other_sites_tried_eV_above_it": {"between the sites": 2.42}, "neighbours_Å": "2 Cu at 2.59, 3 Cu at 2.60, 2 Cu at 2.62, 2 Cu at 2.63, 1 Cu at 2.64, 2 Cu at 2.65", "off_its_site_Å": 0.04, "Bader_charge": -0.61, "relaxation_volume_Å³": 8.8, "principal_elastic_dipoles_eV": [8.9, 9.0, 9.0]}, "O": {"site": "between the sites", "other_sites_tried_eV_above_it": {"off-centre in a vacancy of Cu": 0.25}, "neighbours_Å": "6 Cu at 1.97", "Bader_charge": -1.14, "relaxation_volume_Å³": 11.6, "principal_elastic_dipoles_eV": [11.8, 11.8, 11.8]}}, "pairs": [{"distance_Å": 2.57, "binding_energy_eV": {"r²SCAN": 0.532, "PBEsol": 0.473, "RPBE": 0.444}, "of_which_the_corrections_eV": {"for_images": 0.045, "to_the_densest_mesh": 0.009}, "r²SCAN": {"shared_neighbours": 0, "change_in_relaxation_volume_Å³": 0.4, "host's_largest_move_Å": 0.25, "Cl": {"neighbours_Å": "4 Cu at 2.29", "off_its_site_Å": 0.66, "Bader_charge": -0.59}, "O": {"neighbours_Å": "1 Cu at 1.91, 4 Cu at 1.95", "Bader_charge": -1.11}}}, {"distance_Å": 3.02, "binding_energy_eV": {"r²SCAN": 0.444, "PBEsol": 0.38, "RPBE": 0.376}, "of_which_the_corrections_eV": {"for_images": 0.043, "to_the_densest_mesh": 0.009}, "r²SCAN": {"shared_neighbours": 0, "change_in_relaxation_volume_Å³": -0.1, "host's_largest_move_Å": 0.29, "Cl": {"neighbours_Å": "3 Cu at 2.48, 6 Cu at 2.65", "off_its_site_Å": 0.18, "Bader_charge": -0.6}, "O": {"neighbours_Å": "3 Cu at 1.92, 3 Cu at 2.06", "Bader_charge": -1.14}}}, {"distance_Å": 3.53, "binding_energy_eV": {"r²SCAN": 0.063, "PBEsol": 0.019, "RPBE": 0.053}, "of_which_the_corrections_eV": {"for_images": 0.052, "to_the_densest_mesh": -0.001}, "r²SCAN": {"shared_neighbours": 1, "change_in_relaxation_volume_Å³": 1.0, "host's_largest_move_Å": 0.32, "Cl": {"neighbours_Å": "2 Cu at 2.40, 2 Cu at 2.42, 2 Cu at 2.63, 2 Cu at 2.71", "off_its_site_Å": 0.38, "Bader_charge": -0.61}, "O": {"neighbours_Å": "1 Cu at 1.92, 1 Cu at 1.94, 2 Cu at 1.97, 1 Cu at 2.01, 1 Cu at 2.06", "Bader_charge": -1.14}}}], "greatest_binding_energy_of_these_eV": {"r²SCAN": 0.532, "PBEsol": 0.473, "RPBE": 0.444}, "the_methods'_agreement": {"the_closest_form": "attracts in r²SCAN, PBEsol and RPBE", "each_method's_lowest_form": "attracts in r²SCAN, PBEsol and RPBE", "methods_that_prefer_another_form_than_r²SCAN's_by_over_0.02_eV": "none"}, "pairing_constant": {"about": "The number of pairs over the product of the lone guests' numbers, all three counted per host atom, in a dilute solution at equilibrium. It's summed over the listed forms that bind, each by its number of orientations, and has no vibrational or magnetic entropy, so it's good only to an order of magnitude at best. It's less sure where a lone guest rattles on its site, as F does in Cu, whose 24 orientations could as well count as one. The guests may not move fast enough to reach it.", "log10_at_100_°C": {"r²SCAN": 8.0, "PBEsol": 7.2, "RPBE": 6.8}, "log10_at_400_°C": {"r²SCAN": 4.9, "PBEsol": 4.4, "RPBE": 4.3}}, "atoms_near_r²SCAN's_lowest_pair_Å": "Cl 0.00 0.00 0.00; O 0.00 0.00 2.57; Cu 0.00 0.00 4.48; Cu 1.95 0.00 2.46; Cu -1.95 0.00 2.46; Cu 0.00 1.95 2.46; Cu 0.00 -1.95 2.46; Cu 1.94 0.00 -1.22; Cu -1.94 0.00 -1.22; Cu 0.00 1.94 -1.22; Cu 0.00 -1.94 -1.22; Cu 1.87 1.87 0.66; Cu -1.87 1.87 0.66; Cu 1.87 -1.87 0.66; Cu -1.87 -1.87 0.66; Cu 0.00 0.00 -2.99; Cu 1.82 1.82 4.27; Cu -1.82 1.82 4.27; Cu 1.82 -1.82 4.27; Cu -1.82 -1.82 4.27", "run_times": ["a reference's energy against its size, by r²SCAN in VASP (1 atoms): 138 s on 32 vCPUs (AMD EPYC).", "a reference's energy against its size, by PBEsol in VASP (1 atoms): 50 s on 32 vCPUs (AMD EPYC).", "a reference's energy against its size, by RPBE in VASP (1 atoms): 55 s on 32 vCPUs (AMD EPYC).", "a relaxation by r²SCAN at the quick settings, in VASP, 14 runs (108 to 109 atoms): 539 to 4,954 s each on 32 vCPUs (AMD EPYC, Intel Xeon).", "the strained host, for its stiffness, by r²SCAN in VASP, 6 runs (1 atoms): 391 to 592 s each on 32 vCPUs (AMD EPYC).", "tests of the perfect cell for a distortion and a moment, by r²SCAN in VASP (108 atoms): 4,659 s on 32 vCPUs (AMD EPYC).", "a single point by r²SCAN at the final settings, and on a denser mesh with its density held, in VASP, 9 runs (108 to 109 atoms): 1,331 to 10,173 s each on 32 vCPUs (AMD EPYC, Intel Xeon).", "a search with the learned potential PET-MAD, 8 runs: 39 to 230 s each on 8 vCPUs (AMD EPYC, Intel Xeon).", "a single point by PBEsol at the final settings, in VASP, 6 runs (108 to 109 atoms): 366 to 1,860 s each on 32 vCPUs (AMD EPYC, Intel Xeon).", "a single point by RPBE at the final settings, in VASP, 6 runs (108 to 109 atoms): 449 to 2,351 s each on 32 vCPUs (AMD EPYC, Intel Xeon)."]}